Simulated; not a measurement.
{"reaction": "TaBr5 + HF → TaFBr4 + HBr", "what": "Exchange of Br in tantalum pentabromide with HF, in the gas", "about": "Each species is calculated as one uncharged molecule in vacuum, in its lowest form found, whatever its form in a real solid, liquid or vapour. Molecules are chosen to fill series, and some have never been made.", "series": ["Exchange of X in TaX5 with HF, in the gas", "Exchange of Br in TaBr5 with a co-reactant, in the gas"], "method": {"program": "The DFT code, in Gaussian basis sets, with all electrons and scalar relativity (X2C).", "structures": "Shapes, conformers and spins were searched with the learned potential OrbMol-v2. The lowest few of each spin were then relaxed in PBE0-D3(BJ), which also gave the harmonic vibrations. That used x2c-TZVPPall on C and H, and the energies' basis on other atoms.", "energies": "Single points on those structures, each with a search for lower electronic states, in x2c-TZVPPall (quadruple zeta from K on) with added diffuse functions, and with no counterpoise correction. Open shells are unrestricted, and so is a singlet where that lowers it. Each species has the spin that is lowest in ωB97M-V, which is the main method. ωB97M(2) is a double hybrid.", "CCSD(T)": "On restricted Hartree–Fock orbitals, in x2c-TZVPPall, plus MP2's change on going to x2c-QZVPPall with added diffuse functions. Hf to Hg instead have cc-pwCVTZ-PP and cc-pwCVQZ-PP, with core potentials. The valence is correlated, with any shells just under it, and the rest is frozen. It isn't extrapolated to a complete basis.", "thermal_terms": "An ideal gas at 1 bar, of rigid rotors with PBE0-D3(BJ)'s unscaled harmonic vibrations. The entropy of modes under about 100 cm⁻¹ is damped by Grimme's formula. Only one conformer counts, so entropies and free energies of floppy molecules are rough. All the methods share these terms, and the spin–orbit shift.", "charges_and_bond_orders": "Intrinsic charges and spin populations come from the DFT code's own form of intrinsic atomic orbitals, and bond orders are Wiberg–Mayer indices in similar orbitals.", "spin_orbit_coupling": "Its shift is that of self-consistent two-component PBE0, in a triple-zeta basis with spin–orbit core potentials on heavy atoms. A light degenerate radical has its first-order lowering instead, and a free F, Cl or Br atom has its hydride's shift plus that lowering (an atom's from the DFT code's built-in PBE atom)."}, "check_against_measurements": "On 30 measured exchange enthalpies (nearly all the mean, per ligand, of replacing all of a centre's halides, methyls or hydrides with HF or water), ωB97M-V is off by a mean of 5 kJ/mol (11%), and passes the marks that were set beforehand. Its changes between like molecules are 19% off, and 58 of the 58 clear ones have the right sign. The other methods' mean errors are PBE0-D3(BJ) 15% on 32, r²SCAN-D4 10% on 32, ωB97M(2) 9.7%, CCSD(T) 7.6%. Cases that the two ωB97M functionals were probably fitted to don't count for those.", "check_of_the_search": "Of 139 random reactions that were searched again, with 2.5 times the effort and other random starts, 0 of 263 species and 2 of 32 saddles came out over 4 kJ/mol lower. The largest fall in a barrier was 41 kJ/mol (13%). The reaction enthalpies moved by a mean of 0.1 kJ/mol (0.04%). That leaves out 1 whose repeat hadn't ended.", "products_less_reactants": {"enthalpy_at_298_K_kJ_per_mol": {"ωB97M-V": -38.3, "PBE0-D3(BJ)": -22.4, "r²SCAN-D4": -38.4, "ωB97M(2)": -26.9, "CCSD(T)": -28.9}, "agreement": "The 5 values agree on its sign. They span 16 kJ/mol, or 42% of ωB97M-V's.", "its_parts_kJ_per_mol": {"ωB97M-V electronic energy": -32.0, "spin–orbit shift": 0.9, "PBE0-D3(BJ) zero-point energy": -5.4, "heating to 298 K": -1.8}, "PBE0-D3(BJ)_entropy_at_298_K_J_per_mol_K": 12, "ωB97M-V_Gibbs_energy_at_1_bar_kJ_per_mol": {"298 K": -42, "500 K": -45, "700 K": -48}, "D3(BJ)_dispersion's_part_of_PBE0's_value_kJ_per_mol": 7.7}, "barrier": {"path": "One step, in the reactant's spin, in which one molecule of the co-reactant binds to the centre, and passes a hydrogen to the leaving ligand's donor atom. No other mechanism was searched, and one may be faster. Any complex of the two reactants isn't calculated here. Where a Lewis acid meets a base such as NH3 or H2O, the barrier from their complex can be higher by 100 kJ/mol or more.", "search": "It's the lowest found in 16 tries with the learned potential OrbMol-v2, refined in PBE0-D3(BJ). It was followed downhill to both sides in PBE0-D3(BJ) too.", "check_against_measurements": "This kind of step is unchecked, as the check had no such case. A check on 9 measured activation energies (of β-hydride elimination from alkyls of B, Al and Ga, and of the decay of SiH4, Si2H6 and GeH4) missed its marks, as only 5 gave a saddle in PBE0. With ωB97M-V added for such saddles, 9 of the same cases give one, and ωB97M-V is off by a mean of 10 kJ/mol (6.3%), and most on Si2H6, whose saddle lies under its products. Its changes between like molecules are 83% off, and too few are clear for a verdict.", "notes": ["The saddle lies below the separate reactants, which first bind to each other."], "from_the_separate_reactants_to_the_saddle_without_tunnelling": {"enthalpy_at_298_K_kJ_per_mol": {"ωB97M-V": -2.1, "PBE0-D3(BJ)": 0.9, "r²SCAN-D4": -13.7, "ωB97M(2)": 3.8, "CCSD(T)": 4.6}, "agreement": "The 5 values disagree on its sign. They span 18 kJ/mol.", "its_parts_kJ_per_mol": {"ωB97M-V electronic energy": 7.6, "spin–orbit shift": 1.3, "PBE0-D3(BJ) zero-point energy": -5.7, "heating to 298 K": -5.3}, "PBE0-D3(BJ)_entropy_at_298_K_J_per_mol_K": -138, "ωB97M-V_Gibbs_energy_at_1_bar_kJ_per_mol": {"298 K": 39, "500 K": 68, "700 K": 96}, "D3(BJ)_dispersion's_part_of_PBE0's_value_kJ_per_mol": -7.4}, "saddle_in_PBE0-D3(BJ)": {"imaginary_wavenumber_cm⁻¹": 638, "breaking": [{"bond": "F–H", "length_Å": 1.233, "order": 0.29}, {"bond": "Ta–Br", "length_Å": 2.818, "order": 0.38}], "forming": [{"bond": "Br–H", "length_Å": 1.626, "order": 0.58}, {"bond": "Ta–F", "length_Å": 2.062, "order": 0.43}], "moving_hydrogen's_intrinsic_charge_e": 0.3, "centre's_intrinsic_charge_e": 1.22, "atoms_Å": "Ta 0.000 0.000 0.000; Br -1.638 -1.834 -0.075; Br 1.638 -1.188 -1.296; Br 1.215 2.136 -0.107; Br -2.171 1.567 0.879; Br 0.643 -0.444 2.277; F -1.128 0.798 -1.530; H -1.865 1.334 -0.701"}}, "rates": {"method": "Transition-state theory for this one path, with no tunnelling or recrossing, for a free precursor molecule in 100 Pa of the co-reactant. It's capped where the step or its reverse would outrun the collisions of hard spheres 5 Å across. Where the two bind by over about 90 kJ/mol, most of the precursor can be held as their complex, and reacts more slowly than this. It's the forward rate alone, in the high-pressure limit, so a small molecule at a reactor's pressure can be far slower, and a surface far faster. The rates aren't checked against measurements, and an error of 10 kJ/mol changes one 8-fold at 300 °C. The methods share their entropies, whose error can be tenfold too, and isn't in the spread.", "200 °C": {"log10_of_the_rate_per_s": {"ωB97M-V": 2.9, "PBE0-D3(BJ)": 2.6, "r²SCAN-D4": 4.2, "ωB97M(2)": 2.3, "CCSD(T)": 2.2}, "spread_across_methods_in_powers_of_ten": 2.0, "in_ωB97M-V": {"set_by": "the saddle", "ΔH_kJ_per_mol": -3, "log10_of_the_prefactor_of_exp(−ΔH/RT)_per_s": 2.6}}, "300 °C": {"log10_of_the_rate_per_s": {"ωB97M-V": 2.9, "PBE0-D3(BJ)": 2.7, "r²SCAN-D4": 4.0, "ωB97M(2)": 2.4, "CCSD(T)": 2.3}, "spread_across_methods_in_powers_of_ten": 1.7, "in_ωB97M-V": {"set_by": "the saddle", "ΔH_kJ_per_mol": -2, "log10_of_the_prefactor_of_exp(−ΔH/RT)_per_s": 2.7}}, "400 °C": {"log10_of_the_rate_per_s": {"ωB97M-V": 3.0, "PBE0-D3(BJ)": 2.7, "r²SCAN-D4": 3.9, "ωB97M(2)": 2.5, "CCSD(T)": 2.4}, "spread_across_methods_in_powers_of_ten": 1.4, "in_ωB97M-V": {"set_by": "the saddle", "ΔH_kJ_per_mol": -2, "log10_of_the_prefactor_of_exp(−ΔH/RT)_per_s": 2.8}}}, "species": [{"species": "TaBr5", "name": "tantalum pentabromide", "formula": "Br5Ta", "spin": "singlet", "starts_relaxed": {"by the learned potential": 16, "by DFT, until clearly higher": 3}, "in_PBE0-D3(BJ)": {"bonds_to_the_centre": [{"ligand": "Br", "count": 3, "distances_Å": {"Ta–Br": 2.418}, "bond_order": 1.1, "relaxed_force_constant_N_per_m": 194, "ligand's_intrinsic_charge_e": -0.19}, {"ligand": "Br", "count": 2, "distances_Å": {"Ta–Br": 2.469}, "bond_order": 0.98, "relaxed_force_constant_N_per_m": 180, "ligand's_intrinsic_charge_e": -0.26}], "angles_degrees": {"Br–Ta–Br": [90, 120, 180]}, "centre's_charge_e": {"intrinsic": 1.09, "Bader": 2.34}, "dipole_moment_D": 0.0, "highest_filled_level_eV": -8.23, "orbital_gap_eV": 4.51, "zero_point_energy_kJ_per_mol": 11.2, "entropy_at_298_K_J_per_mol_K": 447, "strongest_harmonic_infrared_bands_[cm⁻¹,km/mol]": [[115, 3], [255, 112], [279, 110]], "atoms_Å": "Ta 0.000 0.000 0.000; Br -1.631 -1.268 -1.257; Br 1.809 -1.393 -0.939; Br 1.008 1.970 -0.974; Br -1.809 1.392 0.942; Br 0.621 -0.698 2.230"}}, {"species": "HF", "name": "hydrogen fluoride", "formula": "HF", "smiles": "F", "spin": "singlet"}, {"species": "TaFBr4", "name": "tetrabromofluorotantalum", "formula": "Br4FTa", "spin": "singlet", "starts_relaxed": {"by the learned potential": 16, "by DFT, until clearly higher": 4}, "in_PBE0-D3(BJ)": {"bonds_to_the_centre": [{"ligand": "F", "count": 1, "distances_Å": {"Ta–F": 1.869}, "bond_order": 0.81, "relaxed_force_constant_N_per_m": 418, "ligand's_intrinsic_charge_e": -0.43}, {"ligand": "Br", "count": 1, "distances_Å": {"Ta–Br": 2.47}, "bond_order": 1.01, "relaxed_force_constant_N_per_m": 191, "ligand's_intrinsic_charge_e": -0.3}, {"ligand": "Br", "count": 3, "distances_Å": {"Ta–Br": 2.416}, "bond_order": 1.09, "relaxed_force_constant_N_per_m": 205, "ligand's_intrinsic_charge_e": -0.2}], "angles_degrees": {"Br–Ta–Br": [92, 120], "Br–Ta–F": [88, 180]}, "centre's_charge_e": {"intrinsic": 1.32, "Bader": 2.53}, "dipole_moment_D": 0.2, "highest_filled_level_eV": -8.45, "orbital_gap_eV": 5.11, "zero_point_energy_kJ_per_mol": 14.7, "entropy_at_298_K_J_per_mol_K": 434, "strongest_harmonic_infrared_bands_[cm⁻¹,km/mol]": [[185, 26], [224, 20], [253, 18], [283, 111], [649, 141]], "atoms_Å": "Ta 0.000 0.000 0.000; F 1.122 0.162 1.486; Br -1.480 -0.208 -1.966; Br -0.602 2.321 0.293; Br -1.213 -1.719 1.187; Br 1.941 -0.586 -1.314"}}, {"species": "HBr", "name": "hydrogen bromide", "formula": "HBr", "smiles": "Br", "spin": "singlet"}], "run_times": ["search over shapes, conformers and spins, with the learned potential OrbMol-v2, 4 runs (2 to 6 atoms): 10 to 15 s each on 4 vCPUs (AMD EPYC, Intel Xeon).", "PBE0-D3(BJ) relaxations and vibrations, in the DFT code, 2 runs (6 atoms): 958 to 1,111 s each on 8 vCPUs (AMD EPYC).", "single points in four functionals, with PBE0's charges and bond orders, in the DFT code, 3 runs (6 to 8 atoms): 97 to 261 s each on 8 vCPUs (AMD EPYC).", "PBE0-D3(BJ) relaxations and vibrations, in the DFT code, 2 runs (2 atoms): 4 to 6 s each on 4 vCPUs (AMD EPYC).", "single points in four functionals, with PBE0's charges and bond orders, in the DFT code, 2 runs (2 atoms): 9 to 10 s each on 4 vCPUs (AMD EPYC).", "PBE0 single points without and with spin–orbit coupling, in the DFT code, 2 runs (6 to 8 atoms): 10 to 37 s each on 8 vCPUs (AMD EPYC).", "CCSD(T) in a triple-zeta basis, and MP2 in a quadruple-zeta one, in the DFT code, 2 runs (6 atoms): 235 to 249 s each on 16 vCPUs (AMD EPYC).", "PBE0 single points without and with spin–orbit coupling, in the DFT code, 3 runs (2 to 6 atoms): 3 to 31 s each on 4 vCPUs (AMD EPYC).", "CCSD(T) in a triple-zeta basis, and MP2 in a quadruple-zeta one, in the DFT code, 2 runs (2 atoms): 3 s each on 4 vCPUs (AMD EPYC).", "search for the saddle point, with the learned potential OrbMol-v2 (8 atoms): 80 s on 4 vCPUs (AMD EPYC).", "PBE0-D3(BJ) saddle search and vibrations, in the DFT code (8 atoms): 1,787 s on 8 vCPUs (AMD EPYC).", "CCSD(T) in a triple-zeta basis, and MP2 in a quadruple-zeta one, in the DFT code (8 atoms): 25 s on one H200."]}